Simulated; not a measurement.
{"formula": "Ag3HfTe4", "space_group": "P-43m", "property": "optical response and colour of a metal", "method": {"name": "r²SCAN+rVV10", "program": "dft", "known_error": "In our tests on 21 metals, its reflectance near 633 nm missed the measured one by 4 percentage points in the median, but by 19 to 28 in copper, TiN and AuAl₂, and in an earlier test by 38 in VN."}, "notes": ["The spectrum is that of independent particles, without local fields or spin–orbit coupling. The free electrons' damping isn't calculated, but taken as 0.1 eV. The transitions between bands are smeared by 0.1 eV, and their lifetimes, which would smooth peaks and dips, are left out.", "A reflectance is a flat surface's at normal incidence, and the colour is that of its mirror reflection in daylight. They and ε are means over polarisations. The film is free-standing and has that mean ε, and the sunlight is AM1.5G. The sphere is far smaller than the wavelength, and a value for a range is a mean over photon energy.", "r²SCAN+rVV10 puts the filled d bands of Ag too high, so any transitions from them begin too low, in a true metal by some tenths of an eV.", "The lowest plasmon is taken as the first energy at which ε₁ rises through zero with an ε₂ under 2, or under 5 if that zero is sharp. The strongest peak of energy loss can lie far higher. Over 8 eV ε₁ often grazes zero, so the plasmon can be many eV wide, and another zero could have counted. Its energy hasn't been tested against measurement."], "structure": {"cell": {"a": 6.323}, "sites": [["Ag", "3c", 0, 0.5, 0.5], ["Hf", "1b", 0.5, 0.5, 0.5], ["Te", "4e", 0.2449, 0.2449, 0.2449]], "relaxed_in": "r²SCAN+rVV10", "starting_structure": "a calculated one from the Alexandria database"}, "values": {"unscreened_plasma_energy_of_free_electrons_eV": 2.21, "lowest_plasmon_eV": 13.08, "interband_onset_eV": null, "reflectance_percent": {"450 nm": 33, "550 nm": 22, "633 nm": 18, "650 nm": 17}, "permittivity_at_633_nm": {"ε1": 6.0, "ε2": 0.36}, "interband_ε2": {"0.5 eV": 11, "0.75 eV": 3.5, "1 eV": 4.6, "1.25 eV": 2.6, "1.5 eV": 1.4, "2 eV": 0.26, "3 eV": 7.9, "5 eV": 4.5}, "colour_CIELAB": {"L*": 54, "a*": 0, "b*": -16, "C*": 16}, "sunlight_absorbed_by_an_opaque_piece_percent": 75, "daylight_through_a_10_nm_film_percent": 84, "absorption_of_a_small_sphere_in_water_um2_per_um3": {"400 to 700 nm": 2.9, "700 to 1350 nm": 8.2}, "mean_interband_ε2_from_800_to_2500_nm": 3.9}, "ground_state": {"method": "r²SCAN+rVV10", "program": "dft", "energy_above_hull_meV_per_atom": 93, "magnetic_order": "none"}, "notes_on_the_results": {"notes": ["The mean ε₁ first rises through zero at 0.88 eV, but with an ε₂ of 4.1 that is too damped to count as a plasmon. With such a loss a zero counts only if its width is under a fifth of its energy, and this one's width is 0.36 eV. The lowest zero that is sharp, or has little loss, is the plasmon at 13.08 eV.", "Up to 8 eV, the mean ε₂ of the transitions between bands has local peaks of 10 at 3.8 eV and 8.8 at 6.7 eV. It is already over 1 at 0.3 eV, the lowest energy that is looked at, so no onset is given. But it falls under 1 higher up. Counting only energies below 5 eV, it stays there longest from 1.56 eV, and that stretch ends at 2.58 eV. A clear window, in which it stays under 1 just above the plasmon, is looked for only where the plasmon lies under 5 eV.", "Between 0.5 and 5 eV, a small sphere of it in water absorbs with its most prominent peak at 0.79 eV, where its cross-section for each volume is 20 μm² per μm³ and ε is −2.8 + 4.2i. By 5 eV that cross-section has risen further, to 50. The sphere's plasmon needs ε₁ near −3.5 and a small ε₂."]}, "run_times": {"this_property": ["r²SCAN+rVV10 single point with independent-particle optics (8 atoms, 256 k-points, 147 bands, k·p interpolation between the k-points): 54 s on 4 vCPUs (AMD EPYC)."]}}